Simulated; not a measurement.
{"property": "XPS core-level shifts at a defect", "host": "germanium", "formula": "Ge", "space_group": "Fd-3m", "defect": "In on a site of Ge next to an interstitial Li", "symbol": "In_Ge–Li_i(0)", "charge": 0, "series": ["Core-level shifts of In in germanium", "Core-level shifts of Li in germanium", "Core-level shifts of the host's atoms around a guest on a site of Ge next to an interstitial Li in germanium"], "method": "Every value is calculated by DFT, and not measured, in the plane-wave PAW program VASP 6.6.1. The cell has 216 sites, on the measured lattice (at 298 K, doi:10.1107/S0021889875010965), with one mean-value k-point, a cutoff of 410 eV, a finer grid for the density than usual and the PAW files Ge_GW, In_d and Li_GW. The Ge that gets a hole has Ge_d_GW instead, whose d shell is in the valence, both with the hole and without, but not in the relaxation or the table of atoms. The start is the lowest state of this charge in an earlier search of many sites, shapes and spins, in r²SCAN and HSE06. Its relaxation is in the meta-GGA r²SCAN, as a closed shell. That state's bonds, charges and core levels are used to choose at most three atoms, within 5.5 Å of the defect. On that structure, r²SCAN, the screened hybrid HSE06 and the GGA PBEsol give each one's binding energy as the difference of two total energies (ΔSCF), without and with a whole core hole. Its electron leaves the cell, the valence electrons relax, and the atoms and the other core electrons are held. The hole has no spin, and there is no spin–orbit coupling. Such an energy holds a constant of the PAW file, so only its shift is given, from a reference in the same supercell. Our own code aligns each cell with the perfect one by its far atoms' core levels, and takes out the potential of a charged defect's images, as Kumagai and Oba's point charges (Phys. Rev. B 89, 195205) in the crystal's calculated static permittivity. Bader charges are from critic2, with the smooth valence density summed in the whole density's basins, so they can differ from all-electron ones. The warm-ups start from neutral atoms' density, which in a charged cell draws a harmless warning from VASP's mixer (BRMIX).", "definitions": "A positive shift is to a higher binding energy. It's that between two peaks of one sample, with one Fermi level, in the limit of few defects. A defect that moves the Fermi level also moves all the peaks together, which isn't counted. A charged defect's own potential is counted, with no screening by free carriers or by a nearby defect of the other sign. The initial-state part is from the Kohn–Sham core level in the ground state, and the screening part is the rest, which is negative where the electrons screen the hole better than at the reference. The final state is the one that an SCF with a closed shell reached, and there are no satellites, widths or intensities. Few atoms lie beside a dilute defect, so a shift doesn't show that its peak could be seen. A small v is a vacancy.", "lab_check": "This method missed its lab check, whose mark was a mean miss of 25%. On 36 shifts of a host's atom with one or two known bonds changed, r²SCAN's mean miss was 0.63 eV, or 56% of the measured shifts' mean size (59% in HSE06 and 52% in PBEsol). Of the 34 that were measured at 0.3 eV or more, it gave 33 the right sign and 1 almost no shift, but it gave the smaller shift of Si–H in silicon the wrong sign. All are lines of O, C, Si, Ge or As, so no metal's line was checked, and none was measured at a lone defect in a bulk crystal. They are of the same bond at a surface, at an interface or in a film, where its strain, screening and charge differ. Our shift was too large in 13 of the 14 where our defect was charged (mostly O–H), and too small in 15 of the 22 where it was neutral. On 6 shifts between two forms of a guest, mostly in heavily doped or implanted samples, r²SCAN's mean miss was 2.55 eV (89%), with every sign right. Most of that miss is from two shifts in SiO₂ between forms of opposite charge, which it made about 2.5 times too large.", "known_error": "In our tests in r²SCAN, a cell about twice as large moved 35 shifts at 16 charged defects by a mean 0.02 eV (1.5% of their mean size) and at most 0.08, and 12 shifts at 6 neutral ones by a mean 0.04 eV (6%) and at most 0.15, at a deep defect in silicon. A cutoff of 600 eV with harder PAW files for the light elements moved 20 shifts by a mean 0.01 eV (0.7%). Like atoms' core levels in the perfect cells differ by up to 0.04 eV, and mostly by under 0.01, so a shift of under 0.1 eV means little. Searching 61 defects again, with three times the random moves, found a lower state at 7 of their 183 stable charges (4%).", "notes": ["With one k-point, atoms that should be alike beside a deep defect in silicon can differ in their places and shifts, and the most shifted of them is the one given. This host's narrow gap probably gives it the same error."], "lines": [{"line": "In 3d", "atom": "In1", "which": "the defect's own In", "neighbours_in_r²SCAN": "4 Ge at 2.51 to 2.60 Å and 1 Li at 2.59 Å", "Bader_charge_in_r²SCAN_e": 0.27, "against": "the line of In_Ge(-1) in the same crystal", "shift_eV": {"r²SCAN": 0.43, "HSE06": 0.44, "PBEsol": 0.39}, "agreement_between_methods": "The three methods agree on the sign. They span 0.05 eV, or 12% of their mean size.", "parts_in_r²SCAN_eV": {"initial_state": 0.45, "screening": -0.02}, "alignment_and_images_included_in_r²SCAN_eV": 0.16, "reference_sites_in_r²SCAN": [{"neighbours": "4 Ge at 2.55 to 2.56 Å", "Bader_charge_e": 0.38}], "shift_in_r²SCAN_in_a_cell_of_440_sites_eV": 0.43}, {"line": "Li 1s", "atom": "Li2", "which": "the defect's own Li", "neighbours_in_r²SCAN": "9 Ge at 2.57 to 2.87 Å and 1 In at 2.59 Å", "Bader_charge_in_r²SCAN_e": 0.84, "against": "the line of Li_i(+1) in the same crystal", "shift_eV": {"r²SCAN": -0.35, "HSE06": -0.35, "PBEsol": -0.31}, "agreement_between_methods": "The three methods agree on the sign. They span 0.04 eV, or 12% of their mean size.", "parts_in_r²SCAN_eV": {"initial_state": -0.35, "screening": 0.0}, "alignment_and_images_included_in_r²SCAN_eV": -0.12, "reference_sites_in_r²SCAN": [{"neighbours": "10 Ge at 2.53 to 2.86 Å", "Bader_charge_e": 0.84}], "shift_in_r²SCAN_in_a_cell_of_440_sites_eV": -0.35}, {"line": "Ge 2p", "atom": "Ge7", "which": "the Ge whose bonds the defect changes most, or one of several such, which is on or near a site of its own, 2.6 Å from the nearest part of the defect", "neighbours_in_r²SCAN": "3 Ge at 2.43 to 2.46 Å, 1 In at 2.60 Å and 1 Li at 2.85 Å", "Bader_charge_in_r²SCAN_e": -0.19, "against": "the line of Ge in the perfect crystal", "shift_eV": {"r²SCAN": -0.31, "HSE06": -0.31, "PBEsol": -0.27}, "agreement_between_methods": "The three methods agree on the sign. They span 0.04 eV, or 13% of their mean size.", "parts_in_r²SCAN_eV": {"initial_state": -0.27, "screening": -0.04}, "alignment_and_images_included_in_r²SCAN_eV": 0.04, "reference_sites_in_r²SCAN": [{"neighbours": "4 Ge at 2.45 Å", "Bader_charge_e": 0.0}], "shift_in_r²SCAN_in_a_cell_of_440_sites_eV": -0.31}], "structure_in_r²SCAN": {"shape": "One In lies on a 4-fold site of Ge, with 4 Ge at 2.51 to 2.60 Å and 1 Li at 2.59 Å. One Li lies between the sites, with 9 Ge at 2.57 to 2.87 Å and 1 In at 2.59 Å. Those two atoms are 2.59 Å apart.", "largest_force_eV_per_Å": 0.02, "triplet_above_the_closed_shell_at_this_structure_and_k_point_eV": 0.66, "nearest_and_most_shifted_atoms": {"columns": "atom, x, y and z (Å from the defect's middle), Bader charge (e), and initial-state shift (eV; Ge 2p, In 3d and Li 1s) from its own site in the perfect crystal, or for one of the defect's own atoms from its reference. The initial-state shifts of Ge are rough here, with the d shell frozen, which has moved them by up to 0.6 eV, or more than their size", "rows": ["In1 0.749 -0.748 -0.749 +0.27 +0.45", "Li2 -0.749 0.748 0.749 +0.84 -0.35", "Ge3 2.193 -2.200 -2.196 -0.12 -0.42", "Ge4 0.702 2.253 2.250 -0.13 +0.09", "Ge5 -2.254 -0.704 2.252 -0.13 +0.09", "Ge6 -2.251 2.252 -0.704 -0.13 +0.09", "Ge7 2.103 0.821 0.823 -0.19 -0.33", "Ge8 -0.825 0.819 -2.105 -0.19 -0.33", "Ge9 -0.824 -2.105 0.822 -0.19 -0.31", "Ge10 -0.773 0.770 3.616 -0.07 +0.14", "Ge11 -3.618 0.770 0.770 -0.07 +0.14", "Ge12 -0.771 3.618 0.769 -0.07 +0.14", "Ge13 3.518 -0.660 -3.522 +0.01 -0.08", "Ge14 3.523 -3.522 -0.664 +0.01 -0.08", "Ge15 0.661 -3.522 -3.525 +0.01 -0.08", "Ge16 3.488 2.203 -0.629 +0.01 -0.05"]}, "references": {"In_Ge(-1)": "One In lies on a 4-fold site of Ge, with 4 Ge at 2.55 to 2.56 Å.", "Li_i(+1)": "One Li lies between the sites, with 10 Ge at 2.53 to 2.86 Å."}, "primitive_cell_Å": ["0.0000 2.8289 -2.8289", "-2.8285 -2.8288 0.0000", "0.0000 2.8289 2.8289"], "supercell_matrix": [[3, 6, 3], [3, 0, 3], [3, 0, -3]], "nearest_image_Å": 17}, "run_times": ["r²SCAN relaxation in VASP, with core levels and a triplet's single point, 3 runs (216 to 217 atoms): 946 to 1,499 s each on 16 vCPUs (AMD EPYC).", "r²SCAN relaxation of the perfect cell in VASP, with core levels (216 atoms): 403 s on 16 vCPUs (AMD EPYC).", "r²SCAN single point in VASP, and its Bader charges in critic2, 4 runs (216 to 217 atoms): 751 to 1,464 s each on 16 vCPUs (AMD EPYC).", "r²SCAN single points without a core hole and with each, in VASP, from a semilocal warm-up, 5 runs (216 to 217 atoms): 1,022 to 3,601 s each on 16 vCPUs (AMD EPYC, Intel Xeon).", "HSE06 single point without a core hole, in VASP, from a semilocal warm-up, 6 runs (216 to 217 atoms): 1,335 to 3,142 s each on 16 vCPUs (AMD EPYC, Intel Xeon).", "HSE06 single point with a core hole, in VASP, from a semilocal warm-up, 6 runs (216 to 217 atoms): 1,292 to 2,764 s each on 16 vCPUs (AMD EPYC).", "PBEsol single points without a core hole and with each, in VASP, from a semilocal warm-up, 5 runs (216 to 217 atoms): 379 to 1,325 s each on 16 vCPUs (AMD EPYC, Intel Xeon).", "PBEsol single point without a core hole, in VASP, from a semilocal warm-up (216 atoms): 180 s on 16 vCPUs (AMD EPYC).", "r²SCAN relaxation in VASP, with core levels and a triplet's single point, 3 runs (440 to 441 atoms): 3,233 to 7,195 s each on 32 vCPUs (AMD EPYC, Intel Xeon).", "r²SCAN relaxation of the perfect cell in VASP, with core levels (440 atoms): 1,088 s on 32 vCPUs (Intel Xeon).", "r²SCAN single points without a core hole and with each, in VASP, from a semilocal warm-up, 5 runs (440 to 441 atoms): 2,186 to 8,307 s each on 32 vCPUs (AMD EPYC, Intel Xeon)."]}